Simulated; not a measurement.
{"formula": "AgCoI4", "space_group": "I-4", "property": "band gap", "method": {"name": "HSE06, without phonons or spin–orbit coupling", "program": "dft", "known_error": "In our tests HSE06 and r²SCAN disagreed on which magnets are half-metals, as on Co₂MnSi and Co₂FeSi, and we have no test of one spin's gap against measurement."}, "notes": ["HSE06 exaggerates a metal's splitting of the spins, and can make a half-metal of one that really has no such gap, or no moments.", "The calculation keeps the crystal's symmetry, so it could miss a gap that needs orbitals or charges to order, or atoms to pair.", "The remaining notes are on the crystal's structure and ground state.", "r²SCAN+U+rVV10 can choose the wrong magnetic order, or give one to a crystal that really has none."], "caution": "The crystal's structure or ground state is in some doubt; see the notes after the results.", "values": {"band_gap_eV": 0.0, "gap_of_one_spin_eV": 2.83, "sizes_of_the_largest_moments_within_atomic_spheres_μB": {"Co": 2.54}}, "structure": {"cell": {"a": 5.948, "c": 11.956}, "sites": [["Ag", "2a", 0, 0, 0], ["Co", "2c", 0, 0.5, 0.25], ["I", "8g", 0.2332, 0.223, 0.3695]], "relaxed_in": "r²SCAN+U+rVV10 (U = 2.3 eV on Co)", "starting_structure": "a guess, made by putting other elements into a structure that a learned potential had relaxed, and scaling its cell"}, "ground_state": {"method": "r²SCAN+U+rVV10", "program": "dft", "energy_above_hull_meV_per_atom": 80, "band_gap_eV": 0.0, "band_gap_with_spin_orbit_eV": 0.0, "magnetic_order": "ferromagnetic"}, "notes_on_the_results": {"notes": ["It is a half-metal in HSE06: the minority spin has a gap of 2.83 eV, with the Fermi level about 0.1 eV above the gap's lower edge.", "In r²SCAN+U+rVV10 it isn't a half-metal.", "The remaining notes are on the crystal's structure and ground state.", "The crystal comes out as a metal with its U, which suits insulators: a U favours moments, and an order of charges or orbitals that would open a gap can be missed."]}, "run_times": {"this_property": ["HSE06 single point with band energies, 2 runs (6 atoms, 75 k-points, bands at 8 k-points, spin-polarised): 89 to 90 s each on 16 vCPUs (Intel Xeon).", "PBEsol+U single point, 2 runs (6 atoms, 16 k-points, spin-polarised): 3 to 11 s each on 4 vCPUs.", "PBEsol+U search for the lowest filling of the orbitals (6 atoms, 16 k-points, spin-polarised, light settings): 30 s on 4 vCPUs (Intel Xeon).", "Together these used 51 vCPU-minutes."]}}